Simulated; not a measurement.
{"formula": "CuAu4ZnAl2", "space_group": "R-3m", "property": "Bader charges", "method": {"name": "r²SCAN, with Bader's analysis of the density", "program": "our DFT code", "known_error": "In our tests on over 100 crystals, our DFT code's and VASP's mean charges of an element differed by 0.01 e in the median, and by about 0.3 e at most, in perchlorates, where our DFT code's match a calculation with all the electrons."}, "notes": ["Sites are numbered by element in the order of the structure's list, and are given only where an element's atoms differ by 0.05 e or more.", "A Bader charge is not an oxidation state: in a salt it's usually smaller, and in an alloy it also counts how the atoms share the space.", "Our own script averages the atoms' charges, and gives any maximum of the density on a bond between two like atoms of a non-metal or metalloid to those atoms.", "Electrons between the atoms, as in an electride, count as an atom's unless the density has a maximum there.", "The values leave out spin–orbit coupling."], "values": {"mean_charges_e": {"Cu": 0.31, "Au": -1.18, "Zn": 0.61, "Al": 1.89}, "charges_of_unlike_sites_e": {"Au1": -1.15, "Au2": -1.21}, "mean_basin_volumes_Å3": {"Cu": 11.3, "Au": 21.9, "Zn": 11.1, "Al": 6.7}}, "structure": {"cell": {"a": 4.432, "c": 21.786}, "sites": [["Cu", "3a", 0, 0, 0], ["Au", "6c", 0, 0, 0.1252], ["Au", "6c", 0, 0, 0.3755], ["Zn", "3b", 0, 0, 0.5], ["Al", "6c", 0, 0, 0.2528]], "relaxed_in": "r²SCAN", "starting_structure": "a calculated one from the Alexandria database"}, "ground_state": {"method": "r²SCAN", "program": "our DFT code", "energy_above_hull_meV_per_atom": 32, "magnetic_order": "none"}, "run_times": {"this_property": ["Our DFT code, r²SCAN single point with Bader charges (8 atoms, 864 k-points): 31 s on 4 vCPUs (AMD EPYC)."]}}